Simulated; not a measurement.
{"formula": "UFe4Al8", "space_group": "I4/mmm", "property": "thermal expansion", "method": {"name": "the quasi-harmonic approximation to first order (Grüneisen's relation), by finite displacements in r²SCAN", "program": "The DFT code for the forces and stresses, with our own scripts for the phonons and their sums", "known_error": "In our test of r²SCAN on 24 metals, mostly elements, the mean coefficient near 300 K was typically 10% from the measured one, and nine in ten were within 27%, while along an axis r²SCAN and PBEsol differed by up to 7 × 10⁻⁶/K in seven metals, and by 17 in a layered one."}, "notes": ["The phonons are frozen waves at one special wavevector, in a supercell of 26 atoms, with the crystal pulled and pushed by up to 0.8%.", "The modes and the stiffness are kept as at 0 K, so above 300 K a real crystal's coefficient usually rises further than these do.", "The full quasi-harmonic approximation, which lets the crystal soften as it swells and here, as a simplification, takes each frequency as a straight line in the strain, is no surer than the first order.", "In our test, a finer set of wavevectors typically moved the Grüneisen parameter of a group of modes by under 0.1, but by up to 0.4, and its mean frequency by up to 6%.", "The listed modes are at the volume of 0 K, and their Grüneisen parameters are for pressure from all sides. A single mode's is less sure than a group's, above all at a low frequency.", "In a metal the axes are much less sure than their mean.", "Left out are defects, melting and other changes of phase, and any anharmonicity beyond the modes' shift with strain.", "The spins are held in their order of 0 K at every temperature, so the change of volume as that order is lost, as in Invar, is left out too, as is their heat capacity.", "Heat's excitation of an ion's low-lying d or f levels isn't calculated, so where such levels are unequally filled the axes can be far off.", "In our test of r²SCAN on magnetic metals, the mean coefficient was 1% too high for Fe, 18% too high for Co, 19% too low for Ni (against values from memory), and 2.4 times the measured one for Cr, which is near its Néel point.", "A mean coefficient is over the directions, and at one temperature unless a range is named. The bulk moduli are Reuss's bound. Those at 0 and 300 K are the static lattice's at those temperatures' volumes, so they have only the softening that comes from swelling. The modes are grouped by frequency, and their Grüneisen parameters are weighted by heat capacity. Those, the thermal pressures and any compliances are at the volume of 0 K with zero-point motion, and the mean coefficient is the thermal pressure over three times the modulus there.", "Wavevectors q are in the reciprocal axes of the conventional cell.", "The vibrations are calculated without spin–orbit coupling, which can shift them with such heavy atoms.", "The remaining notes are on the crystal's structure and ground state.", "A partly filled 5f shell has several states in r²SCAN, and a calculation can end in one that is up to 0.1 eV per atom above the lowest, with another gap and another ranking of the magnetic orders. In our tests, r²SCAN's volumes for metals with moments on uranium ran from 4% too small to 7% too large.", "DFT can miss strong correlation in the 5f bands of uranium, so the real states at the Fermi level may be quite different.", "r²SCAN can give a metal moments that are too large, or that the real one lacks, and can choose the wrong order."], "caution": "The crystal's structure or ground state is in some doubt; see the notes after the results.", "values": {"mean_linear_expansion_at_300_K_1e-6_per_K": 11.0, "expansion_by_axis_at_300_K_1e-6_per_K": {"a": 10.8, "b": 10.8, "c": 11.3}, "thermal_pressure_by_axis_at_300_K_MPa_per_K": {"a": 3.7, "b": 3.7, "c": 3.9}, "compliances_at_0_K_per_TPa": {"S11 + S12": 3.41, "S13": -0.45, "S33": 3.77}, "mean_linear_expansion_by_temperature_1e-6_per_K": {"100 K": 5.3, "200 K": 9.6, "300 K": 11.0, "400 K": 11.6, "500 K": 11.9, "700 K": 12.1, "1000 K": 12.3, "1300 K": 12.4}, "mean_linear_expansion_from_300_to_1000_K_1e-6_per_K": 12.0, "fully_quasi_harmonic_expansion_at_300_K_1e-6_per_K": 11.5, "mean_gruneisen_parameter_at_300_K": 1.48, "mean_frequency_by_third_of_the_modes_cm-1": {"lowest": 141, "middle": 241, "highest": 335}, "gruneisen_parameter_by_third_of_the_modes": {"lowest": 1.5, "middle": 1.4, "highest": 1.6}, "part_of_mean_expansion_by_third_of_the_modes_1e-6_per_K": {"lowest": 3.9, "middle": 3.5, "highest": 3.5}, "thermal_pressure_at_300_K_MPa_per_K": 3.8, "zero_point_swelling_percent_of_volume": 0.64, "volume_at_300_K_Å3_per_atom": 14.89, "density_at_300_K_g_per_cm3": 5.81, "static_bulk_modulus_GPa": 117, "bulk_modulus_at_0_K_GPa": 114, "bulk_modulus_at_300_K_GPa": 111, "heat_capacity_at_constant_pressure_at_300_K_J_per_K_mol_atoms": 22.9, "specific_heat_at_300_K_J_per_g_K": 0.439, "electrons_part_of_heat_capacity_J_per_K_mol_atoms": 0.4, "calculated_wavevectors": [{"at": "q = (1/2, 1/2, 0)", "modes_as_cm-1_and_gruneisen_parameter": [[72, 1.4], [76, 1.8], [100, 1.8], [111, 1.3], [128, 1.5], [129, 1.1], [131, 1.4], [152, 1.7], [181, 1.49], [185, 1.52], [186, 1.75], [188, 1.43], [190, 1.23], [196, 1.07], [227, 1.84], [230, 1.31], [231, 1.46], [236, 1.18], [237, 1.57], [238, 1.34], [241, 1.37], [244, 1.44], [249, 1.78], [253, 1.34], [274, 1.54], [274, 1.64], [276, 1.65], [305, 1.41], [320, 1.8], [321, 1.88], [322, 1.76], [328, 1.52], [344, 1.43], [346, 1.32], [348, 1.29], [349, 1.39], [362, 1.7], [363, 1.79], [377, 1.71]]}]}, "measured": ["Measured: density 5.83 g/cm³ (ThMn12 type).", "Measured: density 5.85 g/cm³ (ThMn12 type)."], "structure": {"cell": {"a": 8.767, "c": 4.975}, "sites": [["U", "2a", 0, 0, 0], ["Fe", "8f", 0.25, 0.25, 0.25], ["Al", "8i", 0.3443, 0, 0], ["Al", "8j", 0.278, 0.5, 0]], "relaxed_in": "r²SCAN", "starting_structure": "a calculated one from the Materials Project"}, "ground_state": {"method": "r²SCAN", "program": "dft", "energy_above_hull_meV_per_atom": 0, "magnetic_order": "ferrimagnetic", "kind_of_order_is_decided_in_this_method": false}, "notes_on_the_results": {"notes": ["The wavevectors were chosen by the learned potential PET-OMat, which gives 12.1 × 10⁻⁶/K for the mean coefficient at 300 K, on a structure that the potential relaxed and DFT didn't. To judge by it, this set may miss the mean coefficient by 0.2 × 10⁻⁶/K, and an axis by 1.3.", "No mode at these wavevectors has a negative Grüneisen parameter.", "In DFT the crystal has no imaginary mode at the wavevectors that were calculated for these numbers, near the volume that zero-point motion gives it. The electrons are smeared by 0.25 eV, which can hide an instability that comes from states near the Fermi level. The crystal is stable throughout the zone in the learned potential PET-OMat, on a structure that the potential relaxed and DFT didn't.", "In a metal with 5f electrons the expansion can be far too low, perhaps since spin–orbit coupling and strong correlation are left out.", "A separate calculation of its harmonic spectrum, by frozen waves, found no imaginary mode at its own wavevectors.", "The remaining notes are on the crystal's structure and ground state.", "The ground state's moments on uranium are the spins alone, without the orbital moments that spin–orbit coupling brings. The real moments on uranium, and their order, may be quite different, and in many such metals they vanish.", "The magnetic order is undecided, since most of the net moment is that of U spins, alone or in chains or layers, on which the other spins' couplings largely cancel, and no order was obtained that differs only in that these alternate.", "In its magnetic order, a distortion strains the crystal by up to 0.9% and shifts atoms by up to 0.02 Å, which is averaged out in the structure that is given."]}, "run_times": {"this_property": ["The learned potential PET-OMat, relaxation, and quasi-harmonic phonons in supercells (13-atom unit cell): 70 s on 4 vCPUs (AMD EPYC).", "r²SCAN single point, 20 runs (13 atoms, 180 k-points, spin-polarised): 2.8 to 4.3 min each on 4 vCPUs (Intel Xeon), summing to 75 min.", "r²SCAN single point, 28 runs (26 atoms, 96 k-points, spin-polarised): 5.1 to 9.7 min each on 16 vCPUs, summing to 3.3 h.", "Together these used 57 vCPU-hours."]}}